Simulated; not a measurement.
{"formula": "Ti5P3", "space_group": "P6_3/mcm", "property": "relaxed structure and formation energy", "method": {"name": "r²SCAN", "program": "dft", "known_error": "On compounds other than oxides and halides in our tests, it missed measured formation enthalpies by 0.06 eV per atom and volumes by 1.6% on average. Its competing phases and elements may have used any of our builds. Put on one zero, their energies agreed within 0.13 meV per atom in nine of ten, but about one magnetic run in fifty ended in another state."}, "notes": ["A learned potential took the relaxation's first steps, and DFT finished it. No distortion of lower symmetry was looked for, except any that an order of spins or orbitals brings, so the crystal may be unstable against one.", "The hull is built from a list of measured and predicted phases of these elements, in the same method. Most of those were relaxed by a learned potential and then loosely by DFT, which in a few left the potential's cell as it was.", "In our tests the cohesive energies of 22 transition metals missed by 0.4 eV per atom on average, and a compound carries its elements' errors in proportion.", "The states at the Fermi level are averaged over about 0.1 eV.", "A label such as Ti1 counts that element's sites, in the structure's order.", "The formation energy is relative to ω-Ti (lower in r²SCAN than its usual form) and black P (measured enthalpies usually start from red P or else from white P, which lies higher)."], "caution": "Some of these results are doubtful; see the notes after them.", "values": {"formation_energy_eV_per_atom": -1.207, "energy_above_hull_meV_per_atom": 33, "cohesive_energy_eV_per_atom": 5.4, "band_gap_eV": 0.0, "states_at_fermi_level_per_eV_per_atom": 0.87, "unenhanced_sommerfeld_coefficient_mJ_per_K2_per_mol_of_atoms": 2.05, "density_g_per_cm3": 4.77, "volume_Å3_per_atom": 14.45, "magnetic_order": "ferromagnetic", "kind_of_order_is_decided_in_this_method": false, "net_moment_μB_per_formula_unit": 1.04, "dimensions_of_bonding": 3, "is_polar": false, "nearest_neighbours_Å": {"Ti–P": 2.46, "Ti–Ti": 2.52}, "neighbours": {"Ti1": "8 Ti (2 at 2.52 and 6 at 3.01 Å) and 6 P at 2.59 Å [TiP₆ octahedron, angles 72 to 98°]", "Ti2": "5 P (2 at 2.46, 1 at 2.60 and 2 at 2.68 Å) and 10 Ti (4 at 3.01, 4 at 3.15 and 2 at 3.25 Å)", "P": "9 Ti at 2.46 to 2.68 Å"}, "lowest_mixture_of_other_formulas": [{"formula": "Ti7P4", "space_group": "C2/m", "share_of_atoms": 0.688, "formation_energy_eV_per_atom": -1.225, "structure_is_from": "the Materials Project"}, {"formula": "Ti3P2", "space_group": "Pnma", "share_of_atoms": 0.312, "formation_energy_eV_per_atom": -1.274, "structure_is_by_analogy": true}], "energy_above_that_mixture_meV_per_atom": 33}, "measured": ["Measured: density 4.82 g/cm³ (X-ray).", "Measured: density 4.69 g/cm³ (crystal or theoretical maximum density)."], "structure": {"cell": {"a": 7.27, "c": 5.05}, "sites": [["Ti", "4d", "1/3", "2/3", 0], ["Ti", "6g", 0.2583, 0, 0.25], ["P", "6g", 0.6164, 0, 0.25]], "relaxed_in": "r²SCAN", "before_relaxation": {"source": "a calculated one from the Materials Cloud three-dimensional crystals database, as copied in the data set Massive Atomic Diversity", "space_group": "P6_3/mcm", "cell": {"a": 7.202, "c": 5.002}, "sites": [["Ti", "4d", "1/3", "2/3", 0], ["Ti", "6g", 0.2562, 0, 0.25], ["P", "6g", 0.6144, 0, 0.25]]}}, "notes_on_the_results": {"notes": ["Through its 6 P, Ti1 shares faces with 8 Ti, edges with 3 Ti, and corners with 18 Ti (Ti–P–Ti 125 to 142°). Through its 5 P, Ti2 shares faces with 4 Ti, edges with 6 Ti, and corners with 16 Ti (Ti–P–Ti 83 to 141°).", "Another structure of this formula, one from the Materials Project in space group Pnma, lies 11 meV per atom below the crystal. That structure has a formation energy of −1.218 eV per atom and 14.7 Å³ per atom, and is listed with 32 atoms in its primitive cell. On its own mesh of k-points, that structure's gap is zero in r²SCAN. The Materials Project or the COD lists a sample in that space group.", "The relaxed crystal is itself among the listed phases, one built by analogy with a form of Ti₅As₃.", "The magnetic order is undecided, since the lowest states are too close to rank with confidence. DFT often gives a metal weak moments that the real one lacks, so this one's may not be real."]}, "run_times": {"relaxation_and_ground_state": ["r²SCAN single point, 7 runs (16 atoms): from 7 s (175 k-points, light settings) to 70 s (175 k-points, spin-polarised, light settings) on 4 vCPUs (AMD EPYC), summing to 2.7 min.", "r²SCAN single point, 11 runs (spin-polarised): from 9 s (16 atoms, 175 k-points, light settings) to 39 s (32 atoms, 240 k-points) on 16 vCPUs (AMD EPYC), summing to 3.9 min.", "r²SCAN relaxation, 2 runs (16 atoms): 12 s (200 k-points, spin-polarised, 5 steps) and 19 s (480 k-points, 7 steps) on 16 vCPUs (AMD EPYC).", "r²SCAN single point with band energies (16 atoms, 480 k-points, bands at 104 k-points, spin-polarised): 26 s on 16 vCPUs (AMD EPYC).", "Together these used 89 vCPU-minutes."]}}